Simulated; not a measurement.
{"formula": "LiBiCu2O4", "space_group": "P4/nmm", "property": "magnetic ordering temperature, exchange couplings and magnons", "method": {"name": "r²SCAN linear response, with a classical Monte Carlo", "program": "The DFT code and UppASD 6.0.2"}, "notes": ["The spins are turned slightly, with all the electrons free to relax, and the energy is mapped on E = −Σ J e·e over pairs of unit vectors, so a positive J favours parallel spins.", "The magnons are from linear spin-wave theory without anisotropy.", "The response leaves out the U with which the crystal was relaxed.", "The Curie–Weiss temperature is much rougher than an ordering temperature, and can have the wrong sign where couplings compete.", "A coupling's neighbours are the number of such pairs that an atom of its first site has, on average.", "With the same couplings, quantum spins S would have mean-field and Curie–Weiss temperatures (S + 1)/S times as large as these classical ones.", "The values leave out spin–orbit coupling.", "The remaining notes are on the crystal's structure and ground state.", "In our tests on ten oxides and oxychlorides of divalent Cu, the gap in r²SCAN with a U missed measured ones by 0.4 eV on average, and was from 1.0 too narrow to 0.4 too wide.", "r²SCAN+U can choose the wrong magnetic order, or give one to a crystal that really has none.", "Where Cu is beyond divalent, the gap and the moments can be false: r²SCAN with a U gave both to LaCuO₃, whose films are paramagnetic metals (Wang et al., arXiv:2504.07369, 2025)."], "caution": "Some of these results are doubtful; see the notes after them.", "values": {"neel_temperature_K": 50, "mean_field_temperature_K": 98, "curie_weiss_temperature_K": -177, "model_keeps_the_order": true, "magnon_bandwidth_meV": 112, "fastest_magnon_speed_km_per_s": 55, "slowest_magnon_speed_km_per_s": 24, "mean_spins_with_what_they_induce_μB": {"Cu": 0.85}, "chief_couplings": [{"pair": "Cu–Cu", "distance_Å": 3.38, "neighbours": 2, "spins": "opposed", "J_meV": -10.0}, {"pair": "Cu–Cu", "distance_Å": 3.38, "neighbours": 2, "spins": "parallel", "J_meV": -3.1}, {"pair": "Cu–Cu", "distance_Å": 4.79, "neighbours": 2, "spins": "opposed", "J_meV": -9.6}, {"pair": "Cu–Cu", "distance_Å": 4.79, "neighbours": 2, "spins": "opposed", "J_meV": -0.3}, {"pair": "Cu–Cu", "distance_Å": 5.54, "neighbours": 4, "spins": "parallel", "J_meV": 0.5}, {"pair": "Cu–Cu", "distance_Å": 5.54, "neighbours": 4, "spins": "opposed", "J_meV": 0.2}, {"pair": "Cu–Cu", "distance_Å": 6.49, "neighbours": 4, "spins": "opposed", "J_meV": -1.0}, {"pair": "Cu–Cu", "distance_Å": 6.49, "neighbours": 4, "spins": "opposed", "J_meV": -0.1}, {"pair": "Cu–Cu", "distance_Å": 6.77, "neighbours": 2, "spins": "parallel", "J_meV": 0.41}, {"pair": "Cu–Cu", "distance_Å": 6.77, "neighbours": 2, "spins": "parallel", "J_meV": 0.28}, {"pair": "Cu–Cu", "distance_Å": 7.57, "neighbours": 4, "spins": "opposed", "J_meV": 0.22}, {"pair": "Cu–Cu", "distance_Å": 7.57, "neighbours": 4, "spins": "parallel", "J_meV": 0.05}]}, "structure": {"origin_choice": 2, "cell": {"a": 6.767, "c": 4.391}, "sites": [["Li", "2a", 0.75, 0.25, 0], ["Bi", "2c", 0.25, 0.25, 0.0313], ["Cu", "4e", 0, 0, 0.5], ["O", "8i", 0.25, 0.5248, 0.2823]], "relaxed_in": "r²SCAN+U (U = 3 eV on Cu)", "starting_structure": "a calculated one from the Materials Project"}, "ground_state": {"method": "r²SCAN+U", "program": "dft", "energy_above_hull_meV_per_atom": 14, "magnetic_order": "antiferromagnetic"}, "notes_on_the_results": {"notes": ["In this calculation it is an insulator. The moment on O (0.14 μB) counts as induced, and not as a spin. Induced moments are by Hirshfeld's partitioning.", "All of one atom's couplings add up to: Cu +39.9 meV. In such a sum each counts as positive where it favours this order. The model fades them out between 7 and 14 Å, and each sum is of the faded ones, though the chief couplings are given whole. Pairs that the crystal's symmetry relates have different couplings in this order, which no Heisenberg model on a rigid lattice would give. One cause may be that the order strains the cell, so that the pairs' lengths differ from those listed by up to 0.14 Å. The couplings are therefore averaged for all but the magnons, and then add up to: Cu +25.4 meV. In the model, parallel spins lie 36 meV per spin above this order, with the structure held.", "In the model this order is stable against every small turn, so no spiral, canting or other order lies lower.", "Couplings that oppose this order cancel 39% of those that favour it. The Monte Carlo's figure is sensitive to errors in that share.", "The response is on a k-mesh of 160 points, with a smearing of 0.05 eV.", "On Cu, r²SCAN's magnons are probably too high, as Sr₂CuO₂Cl₂'s are by nearly half.", "The remaining notes are on the crystal's structure and ground state.", "In its magnetic order, a distortion strains the crystal by up to 2.1% and shifts atoms by up to 0.06 Å, which is averaged out in the structure that is given."]}, "run_times": {"this_property": ["r²SCAN single point (16 atoms, 72 k-points, spin-polarised, light settings): 48 s on 4 vCPUs (Intel Xeon).", "r²SCAN single point with exchange couplings (16 atoms, 160 k-points, spin-polarised): 4.6 min on 16 vCPUs (Intel Xeon).", "UppASD, classical Heisenberg Monte Carlo temperature scan with the model's ground state and spin waves (4 spins and 460 couplings per cell, supercells of some thousands of spins): 2.0 min on 2 vCPUs (AMD EPYC).", "Together these used 81 vCPU-minutes."]}}